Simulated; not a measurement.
{"formula": "RbAuBr3", "space_group": "C2/m", "property": "electronic permittivity and Born charges", "method": {"name": "HSE06 perturbation theory, with the ions held, on the structure from r²SCAN+rVV10", "program": "dft", "known_error": "In our tests of HSE06 on 19 crystals without moments, the electronic permittivity was typically 2% from the measured one, and at worst 35% too low."}, "notes": ["The indices and the reflectance, at normal incidence, hold well below the gap and above the vibrations, and the polarisability is by Clausius and Mossotti's relation. A single permittivity is a mean over directions, and the single index and the reflectance follow from the mean electronic permittivity. The principal indices are listed lowest first, and the birefringence is their spread.", "Tensors have x along a and y in the plane of a and b, and a Born tensor is that of the atom at its site's listed position, with a row for each direction of the field. An element's sites are numbered in the structure's order.", "The structure's stability wasn't tested in HSE06.", "The values leave out spin–orbit coupling."], "caution": "Some of these results are doubtful; see the notes after them.", "structure": {"cell": {"a": 12.755, "b": 7.342, "c": 8.022, "beta": 120.34}, "sites": [["Rb", "4i", 0.2346, 0, 0.7326], ["Au", "2a", 0, 0, 0], ["Au", "2d", 0, 0.5, 0.5], ["Br", "4i", 0.221, 0, 0.1534], ["Br", "8j", 0.0308, 0.2618, 0.3083]], "relaxed_in": "r²SCAN+rVV10", "starting_structure": "a calculated one from the Materials Project"}, "values": {"electronic_permittivity": 7.33, "refractive_index": 2.71, "principal_refractive_indices": [1.899, 2.865, 3.19], "birefringence": 1.291, "reflectance_below_the_gap": 0.212, "electronic_polarisability_Å3_per_formula_unit": 26.3, "electronic_permittivity_tensor": [[5.44, 0, -2.95], [0, 8.21, 0], [-2.95, 0, 8.34]], "born_charges_e": [{"site": "Rb", "mean": 1.29, "tensor": [[1.36, 0, 0], [0, 1.36, 0], [-0.06, 0, 1.15]]}, {"site": "Au1", "mean": -0.17, "tensor": [[1.5, 0, 1.49], [0, -0.78, 0], [0.49, 0, -1.23]]}, {"site": "Au2", "mean": 1.8, "tensor": [[1.74, 0, -0.16], [0, 2.53, 0], [-1.41, 0, 1.12]]}, {"site": "Br1", "mean": -1.18, "tensor": [[-1.48, 0, -0.02], [0, -0.96, 0], [-0.21, 0, -1.1]]}, {"site": "Br2", "mean": -0.46, "tensor": [[-0.75, 0.39, -0.32], [0.78, -0.63, 0.05], [0.37, -0.58, 0]]}]}, "ground_state": {"method": "r²SCAN+rVV10", "program": "dft", "energy_above_hull_meV_per_atom": 0, "magnetic_order": "none"}, "notes_on_the_results": {"notes": ["The DFT code puts the error of ε∞ from its k-points at 0.19, or 2.6% of its mean, which is within the 5% that we allow.", "Where the gap without exact exchange is narrow or closed, as it is here, HSE06's electronic permittivity can be far off.", "The remaining notes are on the crystal's structure and ground state.", "In r²SCAN+rVV10, a gap as narrow as this crystal's is often half the real one, or less."]}, "run_times": {"this_property": ["HSE06 single point (10 atoms, 3×3×3 k-mesh): 25 s on 16 vCPUs (Intel Xeon).", "HSE06 DFPT permittivity and Born charges with their ground state (10 atoms, 3×3×3 k-mesh, 640-point non-uniform k-mesh for the field's response in a reduced basis, 2×2×2 k-mesh for the exact exchange in that response): 41 min on 32 vCPUs (Intel Xeon).", "Together these used 22 vCPU-hours."]}}